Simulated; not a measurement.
{"formula": "BaSrMnTe3", "space_group": "Pnma", "property": "Bader charges", "method": {"name": "r²SCAN+rVV10, with Bader's analysis of the density", "program": "our DFT code", "known_error": "In our tests on over 100 crystals, our DFT code's and VASP's mean charges of an element differed by 0.01 e in the median, and by about 0.3 e at most, in perchlorates, where our DFT code's match a calculation with all the electrons."}, "notes": ["Sites are numbered by element in the order of the structure's list, and are given only where an element's atoms differ by 0.05 e or more.", "A Bader charge is not an oxidation state: in a salt it's usually smaller, and in an alloy it also counts how the atoms share the space.", "Our own script averages the atoms' charges, and gives any maximum of the density on a bond between two like atoms of a non-metal or metalloid to those atoms.", "The values leave out spin–orbit coupling.", "The remaining notes are on the crystal's structure and ground state.", "Without a U, the gap in r²SCAN+rVV10 of a compound with moments on an open d shell can be several times too narrow.", "With spin–orbit coupling a gap in r²SCAN+rVV10 is usually too narrow, so it needn't be nearer the real one than the gap without.", "r²SCAN+rVV10 can choose the wrong magnetic order, or give one to a crystal that really has none."], "caution": "The crystal's structure or ground state is in some doubt; see the notes after the results.", "values": {"mean_charges_e": {"Ba": 1.41, "Sr": 1.51, "Mn": 0.9, "Te": -1.27}, "charges_of_unlike_sites_e": {"Te1": -1.21, "Te2": -1.32, "Te3": -1.28}, "mean_basin_volumes_Å3": {"Ba": 29.1, "Sr": 21.1, "Mn": 16.1, "Te": 47.3}}, "structure": {"cell": {"a": 9.586, "b": 4.586, "c": 18.953}, "sites": [["Ba", "4c", 0.2441, 0.25, 0.0389], ["Sr", "4c", 0.0742, 0.25, 0.7832], ["Mn", "4c", 0.1321, 0.25, 0.3624], ["Te", "4c", 0.0051, 0.25, 0.6014], ["Te", "4c", 0.1907, 0.25, 0.2236], ["Te", "4c", 0.3867, 0.25, 0.4216]], "relaxed_in": "r²SCAN+rVV10", "starting_structure": "a calculated one from the Open Quantum Materials Database"}, "ground_state": {"method": "r²SCAN+rVV10", "program": "our DFT code", "energy_above_hull_meV_per_atom": 23, "magnetic_order": "antiferromagnetic"}, "notes_on_the_results": {"notes": ["The remaining notes are on the crystal's structure and ground state.", "The ground state's band edges weren't searched for again with spin–orbit coupling, so its gap with that may be too wide."]}, "run_times": {"this_property": ["Our DFT code, r²SCAN+rVV10 single point with Bader charges (48 atoms, 24 k-points, spin-polarised): 7.9 min on 16 vCPUs (Intel Xeon)."]}}